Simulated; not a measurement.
{"formula": "CaPd3V4O12", "space_group": "R-3", "property": "optical response and colour of a metal", "method": {"name": "r²SCAN+U (U = 1 eV on V)", "program": "dft", "known_error": "In our tests on 21 metals, its reflectance near 633 nm missed the measured one by 4 percentage points in the median, but by 19 to 28 in copper, TiN and AuAl₂, and in an earlier test by 38 in VN."}, "notes": ["The spectrum is that of independent particles, without local fields or spin–orbit coupling. The free electrons' damping isn't calculated, but taken as 0.1 eV. The transitions between bands are smeared by 0.1 eV, and their lifetimes, which would smooth peaks and dips, are left out.", "A reflectance is a flat surface's at normal incidence, and the colour is that of its mirror reflection in daylight. They and ε are means over polarisations. The film is free-standing and has that mean ε, and the sunlight is AM1.5G. The sphere is far smaller than the wavelength, and a value for a range is a mean over photon energy. The dip is the lowest clear local minimum from 390 to 750 nm, and its place is only rough.", "These are the figures of the magnetic order that is given, and can change much with that order. The plasma energy and colour can be far off if the moments are false.", "The remaining notes are on the crystal's structure and ground state.", "The measured crystal that matches it was made under high pressure, and may be only metastable at normal pressure.", "r²SCAN+U can choose the wrong magnetic order, or give one to a crystal that really has none.", "A U can give moments to a compound with one d electron that really has none, as it does the metal SrVO₃, and VO₂, whose ions really pair.", "With a U, an order of the d orbitals can distort a crystal far more than it really does."], "caution": "Some of these results are doubtful; see the notes after them.", "structure": {"cell": {"a": 10.525, "c": 6.373}, "sites": [["Ca", "3a", 0, 0, 0], ["Pd", "9e", 0.5, 0, 0], ["V", "3b", 0, 0, 0.5], ["V", "9d", 0.5, 0, 0.5], ["O", "18f", 0.0211, 0.1568, 0.6836], ["O", "18f", 0.0421, 0.2605, 0.0683]], "relaxed_in": "r²SCAN+U (U = 1 eV on V)", "starting_structure": "a measured one from the Crystallography Open Database"}, "values": {"unscreened_plasma_energy_of_free_electrons_eV": null, "polarisation_of_plasmon_and_onset": "none, as they are those of the mean ε", "lowest_plasmon_eV": null, "interband_onset_eV": null, "reflectance_percent": {"450 nm": 25, "550 nm": 26, "633 nm": 25, "650 nm": 26}, "permittivity_at_633_nm": {"ε1": 5.9, "ε2": 5.0}, "dip_in_reflectance": {"wavelength_nm": 440, "reflectance_percent": 25}, "interband_ε2": {"0.5 eV": 4.7, "0.75 eV": 9.7, "1 eV": 12, "1.25 eV": 9.9, "1.5 eV": 7.5, "2 eV": 4.9, "3 eV": 4.7, "5 eV": 8.2}, "colour_CIELAB": {"L*": 58, "a*": -2, "b*": 1, "C*": 3}, "sunlight_absorbed_by_an_opaque_piece_percent": 69, "daylight_through_a_10_nm_film_percent": 58, "width_of_hyperbolic_range_eV": null, "absorption_of_a_small_sphere_in_water_um2_per_um3": {"400 to 700 nm": 10, "700 to 1350 nm": 6.5}, "mean_interband_ε2_from_800_to_2500_nm": 9.3}, "ground_state": {"method": "r²SCAN+U", "program": "dft", "energy_above_hull_meV_per_atom": 112, "magnetic_order": "ferromagnetic"}, "notes_on_the_results": {"notes": ["In this method it is a semimetal, whose few free carriers depend on how the Fermi level is smeared. Their plasma energy comes out under 0.1 eV, which is too rough to count as a value, and the plasmon gets none either.", "Up to 8 eV, the mean ε₂ of the transitions between bands has local peaks of 13 at 0.9 eV, 8.7 at 4.8 eV and 5.6 at 7.4 eV. It is already over 1 at 0.3 eV, the lowest energy that is looked at, so no onset is given.", "At 633 nm, depending on the polarisation, it reflects 24% across c and 29% along c, a contrast of 6 points by the unrounded values.", "The absorption of a small sphere of it in water has no strong, clear peak between 0.5 and 5 eV, but rises to 45 μm² per μm³ by 5 eV. The sphere's plasmon needs ε₁ near −3.5 and a small ε₂.", "From 7.59 eV to 7.70 eV, ε₁ is negative for one polarisation and positive for another. But to count as hyperbolic it has to be larger in size than ε₂ in both, and no such range is 0.05 eV wide. Within that stretch it comes nearest at 7.64 eV, where ε is 0.42 + 4.4i across c and −0.08 + 4.7i along c.", "The order of its spins splits polarisations that the structure makes alike, so its contrast between polarisations and any hyperbolic range may owe something to that order, and aren't given as values.", "The remaining notes are on the crystal's structure and ground state.", "The crystal's relaxation began in space group Im-3 with 20 atoms in the primitive cell, and didn't keep that symmetry.", "The crystal comes out as a metal with its U, which suits insulators: a U favours moments, and an order of charges or orbitals that would open a gap can be missed."]}, "run_times": {"this_property": ["r²SCAN+U single point with independent-particle optics (20 atoms, 8×8×8 k-mesh, 109 empty bands, spin-polarised): 48 min on 16 vCPUs (AMD EPYC)."]}}